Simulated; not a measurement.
{"formula": "Ge8Te7Se", "space_group": "R3m", "property": "quasiparticle band gap", "method": {"name": "G₀W₀ from r²SCAN, without phonons or spin–orbit coupling, but for the values that name the coupling", "program": "dft", "known_error": "In our tests on 16 semiconductors with heavy atoms, none an oxide, G₀W₀ from r²SCAN missed the measured band gap by 0.2 eV on average without spin–orbit coupling, and by 0.13 with it."}, "notes": ["Whether the gap is direct is left open, since the calculated cell is nearly 8 copies of a smaller one, whose bands it folds together.", "For the gap with spin–orbit coupling, each band edge is moved as the coupling moves it in r²SCAN.", "The DFT code gives the quasiparticle levels, and our own scripts extrapolate them in plane waves and k-points and interpolate them onto a denser mesh of k-points."], "structure": {"cell": {"a": 8.284, "c": 21.624}, "sites": [["Ge", "3a", 0, 0, 0], ["Ge", "3a", 0, 0, 0.4993], ["Ge", "9b", 0.1585, 0.8415, 0.8318], ["Ge", "9b", 0.1654, 0.8346, 0.334], ["Te", "3a", 0, 0, 0.2663], ["Te", "9b", 0.1665, 0.8335, 0.0991], ["Te", "9b", 0.1666, 0.8334, 0.5991], ["Se", "3a", 0, 0, 0.7716]], "relaxed_in": "r²SCAN+rVV10", "starting_structure": "an ordered model of a disordered alloy, made by putting other elements into a structure from the Materials Project or the Crystallography Open Database and relaxing it with the learned potential PET-OMat"}, "values": {"band_gap_eV": 0.61, "gap_type": null, "least_direct_gap_eV": null, "numerical_error_eV": 0.08, "quasiparticle_weight_at_valence_top": 0.76, "quasiparticle_weight_at_conduction_bottom": 0.77, "gap_between_the_same_states_in_r²SCAN_eV": 0.45, "gap_between_the_same_states_with_bare_exchange_eV": 3.8, "band_gap_with_spin_orbit_eV": 0.52}, "ground_state": {"method": "r²SCAN+rVV10", "program": "dft", "energy_above_hull_meV_per_atom": 37, "band_gap_eV": 0.43, "band_gap_with_spin_orbit_eV": 0.35, "magnetic_order": "none"}, "notes_on_the_results": {"notes": ["G₀W₀ starts from r²SCAN without rVV10, whose gap on this structure is 0.45 eV.", "On 27 k-points, with the screening and the empty bands cut off at 100 eV, G₀W₀'s gap is an unconverged 0.51 eV. Extrapolating the mesh, from 16 and 27 points, changes that by +0.03 eV. Extrapolating the basis, by runs with harder PAW files and cutoffs of up to 260 eV on a coarser mesh, and by a remainder that is fitted to higher cutoffs in small cells, changes it by +0.07 eV. The numerical error is about ±0.08 eV, mostly from the basis."]}, "run_times": {"this_property": ["G₀W₀@r²SCAN quasiparticle energies with their ground state, 3 runs (16 atoms): from 36 s (16 k-points, 1,093 bands, 100 eV screening cutoff) to 96 s (3×3×3 k-mesh, 1,093 bands, 100 eV screening cutoff) on 16 vCPUs, summing to 3.2 min.", "G₀W₀@r²SCAN quasiparticle energies with their ground state, 3 runs (16 atoms, 1 k-point): from 23 s (1,093 bands, 100 eV screening cutoff) to 97 s (2,181 bands, 165 eV screening cutoff) on 4 vCPUs (Intel Xeon), summing to 2.9 min.", "r²SCAN+rVV10 single point with band energies, 2 runs (16 atoms, 4×4×4 k-mesh): 21 s (bands at 3 k-points) and 29 s (bands at 5 k-points) on 4 vCPUs (Intel Xeon).", "r²SCAN single point (16 atoms, 3×3×3 k-mesh): 13 s on 4 vCPUs (Intel Xeon 6975P-C).", "r²SCAN single point (16 atoms, 98 k-points): 8 s on 16 vCPUs (AMD EPYC).", "r²SCAN single point with band energies, 2 runs (16 atoms, 4×4×4 k-mesh): 8 s (bands at 3 k-points) and 17 s (bands at 51 k-points) on 16 vCPUs (AMD EPYC).", "r²SCAN single point with band energies, 3 runs (16 atoms, 4×4×4 k-mesh): from 40 s (bands at 22 k-points) to 55 s (bands at 25 k-points) on 4 vCPUs (Intel Xeon), summing to 2.3 min.", "r²SCAN+SOC single point with band energies (16 atoms, 50 k-points, with a search for the band edges over many further k-points): 28 s on 16 vCPUs (AMD EPYC).", "Together these used 92 vCPU-minutes."]}}